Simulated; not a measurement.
{"formula": "Li3CuNp2S6", "space_group": "C2/m", "property": "Bader charges", "method": {"name": "r²SCAN, with Bader's analysis of the density", "program": "our DFT code", "known_error": "In our tests on over 100 crystals, our DFT code's and VASP's mean charges of an element differed by 0.01 e in the median, and by about 0.3 e at most, in perchlorates, where our DFT code's match a calculation with all the electrons."}, "notes": ["A Bader charge is not an oxidation state: in a salt it's usually smaller, and in an alloy it also counts how the atoms share the space.", "Our own script averages the atoms' charges, and gives any maximum of the density on a bond between two like atoms of a non-metal or metalloid to those atoms.", "The values leave out spin–orbit coupling.", "The remaining notes are on the crystal's structure and ground state.", "A partly filled 5f shell has several states in r²SCAN, and a calculation can end in one that is up to 0.1 eV per atom above the lowest, with another gap and another ranking of the magnetic orders.", "The ground state's moments on neptunium are the spins alone, without the orbital moments that spin–orbit coupling brings. The real moments on neptunium, and their order, may be quite different, or they may vanish.", "r²SCAN puts the filled 5f levels of neptunium too high and the empty ones too low, so the real gap may be much wider than r²SCAN's.", "r²SCAN can choose the wrong magnetic order, or give one to a crystal that really has none."], "values": {"mean_charges_e": {"Li": 0.91, "Cu": 0.64, "Np": 2.02, "S": -1.23}, "mean_basin_volumes_Å3": {"Li": 3.8, "Cu": 13.3, "Np": 18.5, "S": 28.6}}, "structure": {"cell": {"a": 6.622, "b": 11.435, "c": 6.542, "beta": 109.67}, "sites": [["Li", "2a", 0, 0, 0], ["Li", "4g", 0, 0.3371, 0], ["Cu", "2d", 0, 0.5, 0.5], ["Np", "4h", 0, 0.1669, 0.5], ["S", "4i", 0.2514, 0, 0.7499], ["S", "8j", 0.2476, 0.3352, 0.7478]], "relaxed_in": "r²SCAN", "starting_structure": "a calculated one from the Alexandria database"}, "ground_state": {"method": "r²SCAN", "program": "our DFT code", "energy_above_hull_meV_per_atom": 60, "magnetic_order": "antiferromagnetic"}, "run_times": {"this_property": ["Our DFT code, r²SCAN single point with Bader charges (24 atoms, 96 k-points, spin-polarised): 4.0 min on 16 vCPUs (AMD EPYC)."]}}